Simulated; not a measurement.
{"formula": "ScZr2Sn", "space_group": "P4/mmm", "property": "plasma frequency and Fermi velocity", "method": {"name": "r²SCAN", "program": "The DFT code and BoltzTraP2 26.3.1", "known_error": "In our tests on 28 metals, its plasma frequencies missed the measured ones by 13% in the median and were mostly too high, most of all in the magnets Fe and FeSn, at 1.7 and 2.6 times the measured."}, "notes": ["BoltzTraP2 interpolated the bands from 4851 irreducible k-points. The sums over the Fermi surface are at 300 K, without spin–orbit coupling. The plasma frequency is Drude's, unscreened. All electrons are taken to have one mean free path λ, which isn't calculated. Correlations that make electrons heavier are left out.", "These are the figures of the magnetic order that is given, and can change much with that order."], "caution": "The crystal's structure or ground state is in some doubt; see the notes after the results.", "values": {"plasma_frequency_eV": 3.4, "rms_fermi_velocity_1e5_m_per_s": 2.95, "resistivity_times_mean_free_path_1e-16_ohm_m2": 13.7, "lowest_plasma_frequency_eV": 3.29, "highest_plasma_frequency_eV": 3.46, "resistivity_times_mean_free_path_along_best_axis_1e-16_ohm_m2": 13.3, "resistivity_times_mean_free_path_along_worst_axis_1e-16_ohm_m2": 14.6}, "structure": {"cell": {"a": 4.432, "c": 4.549}, "sites": [["Sc", "1a", 0, 0, 0], ["Zr", "2e", 0, 0.5, 0.5], ["Sn", "1c", 0.5, 0.5, 0]], "relaxed_in": "r²SCAN", "starting_structure": "a calculated one from the Alexandria database"}, "ground_state": {"method": "r²SCAN", "program": "dft", "energy_above_hull_meV_per_atom": 72, "magnetic_order": "antiferromagnetic", "kind_of_order_is_decided_in_this_method": false}, "notes_on_the_results": {"notes": ["The plasma frequency is 3.46 eV in the ab plane and 3.29 along c, with a root mean square of 3.40. On their own k-mesh, these sums have 1.14 states per eV and atom at the Fermi level.", "The resistivity times λ is 13.3 × 10⁻¹⁶ Ω m² in the ab plane and 14.6 along c, with a harmonic mean of 13.7.", "The remaining notes are on the crystal's structure and ground state.", "Another structure of this formula, one from Alexandria in space group Cmcm, lies 62 meV per atom below the crystal.", "The magnetic order is undecided, since the lowest states are too close to rank with confidence. DFT often gives a metal weak moments that the real one lacks, so this one's may not be real."]}, "run_times": {"this_property": ["r²SCAN single point with band energies, 16 runs (8 atoms, 1,210 k-points, spin-polarised): from 35 s (bands at 56 k-points) to 2.2 min (bands at 970 k-points) on 16 vCPUs (Intel Xeon), summing to 18 min.", "BoltzTraP2, band interpolation and Boltzmann transport, 5 runs (8 atoms, 16 bands): from 3 s (56 irreducible k-points) to 20 s (1,800 irreducible k-points) on 4 vCPUs (AMD EPYC), summing to 35 s.", "BoltzTraP2, band interpolation and Boltzmann transport (8 atoms, 16 bands, 4,851 irreducible k-points): 1.9 min on 32 vCPUs (AMD EPYC).", "Together these used 5.8 vCPU-hours."]}}